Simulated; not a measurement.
{"formula": "Zr3Zn3N", "space_group": "Fd-3m", "property": "surface energy and work function", "of": {"face": "(1 1 0)", "terminations": ["Zr2Zn3N, with Zn at 1.37 Å beneath it as cut", "Zn, with 2 Zr at 0.23 Å beneath it as cut"]}, "method": {"name": "r²SCAN on a slab", "program": "dft", "known_error": "In our r²SCAN tests, work functions were 0.2 eV too low on average and up to 0.7 (37 faces of 16 crystals), and five elements' mean surface energies within 21% of measurement; compounds' are untested."}, "notes": ["The surface stress is rough: in our test on one face of a metal, it went from 0.8 to 1.9 N/m with the mesh and the thickness.", "The slab's two sides differ, so its energy and stress are their means, and any pair of numbers is in the order of the terminations.", "The slab is bare and stoichiometric. A learned potential (PET-OMat) chose its cut and starting positions, from which r²SCAN relaxed it, with its middle held. A reconstruction may have been missed, and no other thickness was tried."], "structure": {"origin_choice": 2, "cell": {"a": 12.081}, "sites": [["Zr", "48f", 0.4377, 0.125, 0.125], ["Zn", "16c", 0, 0, 0], ["Zn", "32e", 0.2051, 0.2051, 0.2051], ["N", "16d", 0.5, 0.5, 0.5]], "relaxed_in": "r²SCAN", "starting_structure": "a calculated one from the Materials Project", "slab": {"atoms": 84, "thickness_A": 12.8, "surface_cell": {"a": 8.54, "b": 12.08, "gamma": 90.0}}}, "values": {"mean_surface_energy_J_per_m2": 1.93, "work_function_eV": [3.49, 3.59], "mean_tensile_surface_stress_averaged_over_directions_N_per_m": 1.7, "outer_atoms_move_out_from_slab_middle_A": [{"Zn": {"least": -0.21, "greatest": -0.05}, "Zr": {"least": -0.11, "greatest": 0.02}, "N": -0.15}, {"Zn": -0.1}]}, "ground_state": {"method": "r²SCAN", "program": "dft", "energy_above_hull_meV_per_atom": 0, "magnetic_order": "none"}, "notes_on_the_results": {"notes": ["The cut breaks 19.4 Zr–Zr (3.20 Å), 17.4 Zr–Zn (2.91 to 3.13 Å), 13.6 Zn–Zn (2.59 to 2.74 Å) and 5.8 Zr–N (2.26 Å) bonds per nm², for the two new faces together.", "Another cut of this face gives 1.98 J/m², as the mean of its two sides."]}, "run_times": {"this_property": ["The learned potential PET-OMat, first guess at the structure, which DFT may not use (28 atoms): 8 s on 4 vCPUs (Intel Xeon).", "The learned potential PET-OMat, screening and relaxations of candidate slabs, 4 runs: from 67 s (at most 112 atoms, 1 face) to 4.3 min (at most 112 atoms, 6 faces) on 16 vCPUs (AMD EPYC), summing to 10 min.", "r²SCAN relaxation in a fixed cell, 6 runs (cell with vacuum): from 49 s (56 atoms, 25 k-points, 5 steps) to 2.8 min (84 atoms, 15 k-points, 6 steps) on 16 vCPUs (AMD EPYC), summing to 9.8 min.", "r²SCAN single point, 9 runs: from 46 s (56 atoms, 49 k-points, cell with vacuum) to 3.0 min (84 atoms, 35 k-points, cell with vacuum) on 16 vCPUs, summing to 14 min.", "Together these used 9.2 vCPU-hours.", "These runs were for 6 cuts of its faces together."]}}